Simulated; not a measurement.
{"formula": "SrGa2Si2O8", "space_group": "P2_1/c", "property": "orbital make-up of the electronic states", "method": {"name": "r²SCAN, with Löwdin's projections of the states", "program": "our DFT code", "known_error": "In our tests on 61 crystals, our DFT code and VASP agreed within 0.05 eV on a centre and 1 point on a share nine times in ten, but another choice of orbitals often changes a share by 10 to 60% of itself, and typically moves a centre by 0.1 eV, or by 0.3 for an early metal's d and 0.7 for a metal's p."}, "notes": ["Our DFT code projects the states on free atoms' orbitals, made orthogonal by Löwdin's method, and our own script averages over energy, so counts and shares are approximate.", "A shell's centre is the mean energy of the middle 80% of its filled states, over all its element's atoms, and its marks are the means around their 10% and 90% points. Its count includes its share of the bonds, so a formally empty shell has one too.", "What a shell has below the lowest energy that is counted, as in the 2s bands of N, O and F, is left out, so its count can be short.", "Energies are from the valence-band top, and states are counted down to −12 eV, or −17 for Ga 4s. A shell may have gaps between its marks, so its centre is a mean and needn't be a level. Weight in a distant band can pull a mark far out, and the centre too.", "The shares of the highest filled and the lowest empty state are means over any states that are degenerate with them. Those within 0.3 eV can differ, since a flatter band nearby can outweigh that state.", "The empty d shell of Sr is projected on for the shares, and not for the counts.", "The d shell of Sr is wide enough to take in part of the neighbours' states, so its weight in the filled states can be too high.", "The remaining notes are on the crystal's structure and ground state.", "The gap in r²SCAN is typically 20 to 30% too narrow, by our tests."], "caution": "Some of these results are doubtful; see the notes after them.", "structure": {"cell": {"a": 8.406, "b": 9.512, "c": 9.01, "beta": 90.72}, "sites": [["Sr", "4e", 0.2484, 0.0865, 0.1113], ["Ga", "4e", 0.0731, 0.6902, 0.0534], ["Ga", "4e", 0.4305, 0.0747, 0.7282], ["Si", "4e", 0.0595, 0.0817, 0.7435], ["Si", "4e", 0.4463, 0.7008, 0.062], ["O", "4e", 0.0115, 0.0689, 0.3098], ["O", "4e", 0.0593, 0.6285, 0.6232], ["O", "4e", 0.0635, 0.1932, 0.6074], ["O", "4e", 0.2365, 0.0741, 0.8197], ["O", "4e", 0.2747, 0.6441, 0.0067], ["O", "4e", 0.4261, 0.1965, 0.5727], ["O", "4e", 0.4382, 0.6363, 0.6193], ["O", "4e", 0.4842, 0.0985, 0.3058]], "relaxed_in": "r²SCAN", "starting_structure": "a calculated one from the Materials Project"}, "values": {"filled_shells": {"Ga 4s": {"electrons_per_atom": 0.5, "centre_eV": -5.97, "lower_mark_eV": -7.1, "upper_mark_eV": -3.5}, "Ga 4p": {"electrons_per_atom": 0.8, "centre_eV": -3.48, "lower_mark_eV": -5.3, "upper_mark_eV": -1.6}, "Si 3p": {"electrons_per_atom": 0.9, "centre_eV": -3.63, "lower_mark_eV": -5.3, "upper_mark_eV": -1.8}, "O 2p": {"electrons_per_atom": 5.1, "centre_eV": -2.18, "lower_mark_eV": -5.2, "upper_mark_eV": -0.4}}, "shares_within_0.3_eV_of_the_valence_band_top_percent": {"O 2p": 97, "the rest": 2}, "shares_within_0.3_eV_of_the_conduction_band_bottom_percent": {"Ga 4s": 22, "O 2p": 6, "Ga 4p": 2, "Sr 4d": 1, "the rest": 68}, "shares_of_the_highest_filled_state_percent": {"O 2p": 98, "Ga 4p": 1, "the rest": 2}, "shares_of_the_lowest_empty_state_percent": {"Ga 4s": 22, "O 2p": 4, "Ga 4p": 1, "the rest": 73}}, "ground_state": {"method": "r²SCAN", "program": "our DFT code", "energy_above_hull_meV_per_atom": 0, "magnetic_order": "none"}, "notes_on_the_results": {"notes": ["The rest of the states lies in shells that aren't named, such as most elements' outer s, or in no orbital, as between the atoms. At the conduction-band bottom it is so large that the named shells are a poor description. Most metals' empty p shells aren't projected on, so their neighbours' counts and shares take in part of that weight.", "The remaining notes are on the crystal's structure and ground state.", "Learned potentials relaxed some other structures of this formula and put them higher, and DFT didn't calculate them, so one may still be lower."]}, "run_times": {"this_property": ["Our DFT code, r²SCAN single point with density of states, 2 runs (52 atoms, 3×3×3 k-mesh, 252-point k-mesh for the density of states): 2.2 to 2.4 min each on 16 vCPUs (AMD EPYC).", "Of these, the runs added for the analysis of the shells (methods run: r²SCAN) used 35 vCPU-minutes.", "Of these, the runs added for the analysis of the band edges (methods run: r²SCAN) used 38 vCPU-minutes.", "A calculation may also rest on runs that weren't added for it."]}}